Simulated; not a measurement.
{"formula": "Rb3ThPu2S6", "space_group": "C2/m", "property": "band gap", "method": {"name": "HSE06, without phonons or spin–orbit coupling", "program": "dft", "known_error": "We have no test on such magnets, and in our tests on four magnetic dioxides of actinides HSE06 missed the measured gap by 0.3 eV on average."}, "notes": ["The least direct gap is taken within one spin.", "HSE06 with spin–orbit coupling isn't set up here for magnets.", "Spin–orbit coupling, which is left out, splits a partly filled f shell, and may change this gap markedly.", "Coordinates of k are in the reciprocal axes of the conventional cell.", "The remaining notes are on the crystal's structure and ground state.", "A partly filled 5f shell has several states in r²SCAN, and a calculation can end in one that is up to 0.1 eV per atom above the lowest, with another gap and another ranking of the magnetic orders. In our tests, r²SCAN's volumes for metals with moments on plutonium ran from 6% too small to 10% too large.", "The ground state's moments on plutonium are the spins alone, without the orbital moments that spin–orbit coupling brings. The real moments on plutonium, and their order, may be quite different, and in many such metals they vanish.", "r²SCAN+rVV10 can give a metal moments that are too large, or that the real one lacks, and can choose the wrong order."], "caution": "Some of these results are doubtful; see the notes after them.", "values": {"band_gap_eV": 0.35, "gap_type": "indirect, but nearly direct", "valence_top_at": "zone-boundary point k = (0.5, 0.5, −0.5)", "conduction_bottom_at": "zone-boundary point k = (0, 1, 0)", "least_direct_gap_eV": 0.37, "least_direct_gap_at": "zone-boundary point k = (0.5, 0.5, −0.5)", "band_gap_with_spin_orbit_eV": null}, "structure": {"cell": {"a": 7.231, "b": 12.592, "c": 7.973, "beta": 107.72}, "sites": [["Rb", "2a", 0, 0, 0], ["Rb", "4g", 0, 0.3309, 0], ["Th", "2d", 0, 0.5, 0.5], ["Pu", "4h", 0, 0.1666, 0.5], ["S", "4i", 0.2368, 0, 0.6981], ["S", "8j", 0.2295, 0.3363, 0.6977]], "relaxed_in": "r²SCAN+rVV10", "starting_structure": "a calculated one from the Alexandria database"}, "ground_state": {"method": "r²SCAN+rVV10", "program": "dft", "energy_above_hull_meV_per_atom": 13, "band_gap_eV": 0.0, "band_gap_with_spin_orbit_eV": 0.0, "magnetic_order": "ferromagnetic", "kind_of_order_is_decided_in_this_method": false}, "notes_on_the_results": {"notes": ["Both edges belong to the majority spin.", "HSE06's state is the lower of two that were found with the d or f orbitals filled differently, by 2 meV per atom.", "The remaining notes are on the crystal's structure and ground state.", "The magnetic order is undecided, since the lowest states are too close to rank with confidence.", "The ground state's Fermi level lies about 0.1 eV above a gap of about 0.3 eV, with 1 electron between them for every 12 atoms. DFT can miss strong correlation in the 5f bands of plutonium, so the real states at the Fermi level may be quite different."]}, "run_times": {"this_property": ["HSE06 single point with band energies (12 atoms, 45 k-points, bands at 12 k-points, spin-polarised): 32 min on 16 vCPUs (Intel Xeon).", "HSE06 single point with band energies, 2 runs (12 atoms, 45 k-points, spin-polarised): 12 min (bands at 12 k-points) and 15 min (bands at 7 k-points) on 32 vCPUs (Intel Xeon).", "PBEsol+U single point, 2 runs (12 atoms, 8 k-points, spin-polarised): 21 to 34 s each on 4 vCPUs (Intel Xeon).", "PBEsol+U search for the lowest filling of the orbitals (12 atoms, 8 k-points, spin-polarised, light settings): 4.9 min on 4 vCPUs (Intel Xeon).", "Together these used 23 vCPU-hours."]}}